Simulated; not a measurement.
{"formula": "LaPd2GeSi", "space_group": "I4mm", "property": "optical response and colour of a metal", "method": {"name": "r²SCAN", "program": "dft", "known_error": "In our tests on 21 metals, its reflectance near 633 nm missed the measured one by 4 percentage points in the median, but by 19 to 28 in copper, TiN and AuAl₂, and in an earlier test by 38 in VN."}, "notes": ["The spectrum is that of independent particles, without local fields or spin–orbit coupling. The free electrons' damping isn't calculated, but taken as 0.1 eV. The transitions between bands are smeared by 0.1 eV, and their lifetimes, which would smooth peaks and dips, are left out.", "A reflectance is a flat surface's at normal incidence, and the colour is that of its mirror reflection in daylight. They and ε are means over polarisations. The film is free-standing and has that mean ε, and the sunlight is AM1.5G. The sphere is far smaller than the wavelength, and a value for a range is a mean over photon energy.", "r²SCAN misplaces the f levels of La, so the transitions from or to them are unreliable.", "The lowest plasmon is taken as the first energy at which ε₁ rises through zero with an ε₂ under 2, or under 5 if that zero is sharp. The strongest peak of energy loss can lie far higher. Over 8 eV ε₁ often grazes zero, so the plasmon can be many eV wide, and another zero could have counted. Its energy hasn't been tested against measurement."], "values": {"unscreened_plasma_energy_of_free_electrons_eV": 5.13, "least_unscreened_plasma_energy_over_polarisations_eV": 4.46, "polarisation_of_plasmon_and_onset": "along c", "lowest_plasmon_eV": 14.19, "interband_onset_eV": null, "reflectance_percent": {"450 nm": 37, "550 nm": 42, "633 nm": 48, "650 nm": 51}, "permittivity_at_633_nm": {"ε1": -1.9, "ε2": 7.7}, "interband_ε2": {"0.5 eV": 46, "0.75 eV": 35, "1 eV": 23, "1.25 eV": 15, "1.5 eV": 12, "2 eV": 7.3, "3 eV": 7.4, "5 eV": 8.4}, "plasmonic_quality_−ε1/ε2_at_633_nm": 0.24, "colour_CIELAB": {"L*": 71, "a*": 0, "b*": 6, "C*": 6}, "sunlight_absorbed_by_an_opaque_piece_percent": 43, "daylight_through_a_10_nm_film_percent": 43, "width_of_hyperbolic_range_eV": 0.0, "absorption_of_a_small_sphere_in_water_um2_per_um3": {"400 to 700 nm": 25, "700 to 1350 nm": 7.2}, "mean_interband_ε2_from_800_to_2500_nm": 25}, "structure": {"cell": {"a": 4.333, "c": 10.048}, "sites": [["La", "2a", 0, 0, 0], ["Pd", "4b", 0, 0.5, 0.2455], ["Ge", "2a", 0, 0, 0.3827], ["Si", "2a", 0, 0, 0.628]], "relaxed_in": "r²SCAN", "starting_structure": "a calculated one from the Open Quantum Materials Database"}, "ground_state": {"method": "r²SCAN", "program": "dft", "energy_above_hull_meV_per_atom": 0, "magnetic_order": "none"}, "notes_on_the_results": {"notes": ["The free electrons' plasma energy is 5.13 eV (4.5 across c and 6.3 along c). The plasmon is given for light polarised along c, where the crystal conducts best. That polarisation's ε₁ first rises through zero at 2.75 eV, but with an ε₂ of 5.5 that is too damped to count as a plasmon. The lowest zero that is sharp, or has little loss, is the plasmon at 14.19 eV.", "Up to 8 eV, the mean ε₂ of the transitions between bands has local peaks of 9.9 at 2.4 eV and 9.5 at 4.6 eV. For light polarised along c, the ε₂ of the transitions between bands is already over 1 at 0.3 eV, the lowest energy that is looked at, so no onset is given. A clear window, in which it stays under 1 just above the plasmon, is looked for only where the plasmon lies under 5 eV.", "At 633 nm, by axis, ε is 0.59 + 8.7i across c and −6.7 + 5.6i along c. Depending on the polarisation, it reflects 39% across c and 66% along c, a contrast of 27 points.", "The absorption of a small sphere of it in water has no strong, clear peak between 0.5 and 5 eV. The sphere's plasmon needs ε₁ near −3.5 and a small ε₂.", "From 1.94 eV to 2.74 eV, ε₁ is negative for one polarisation and positive for another, and that is the widest of several such stretches. But to count as hyperbolic it has to be larger in size than ε₂ in both, and no such range is 0.05 eV wide. Within that stretch it comes nearest at 2.12 eV, where ε is 3.5 + 10i across c and −3.7 + 6.0i along c."]}, "run_times": {"this_property": ["r²SCAN single point with independent-particle optics (5 atoms, 600 k-points, 50 empty bands, k·p interpolation between the k-points): 10 min on 4 vCPUs (AMD EPYC)."]}}